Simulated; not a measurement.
{"formula": "CsCuZrSe3", "space_group": "Cmcm", "property": "band gap under pressure", "method": {"name": "r²SCAN+rVV10, from cells of slightly less and more volume with the shape and atoms relaxed, at 0 K", "program": "dft", "known_error": "In our tests of r²SCAN on nine mostly stiff crystals without moments, the gap's dE/d ln V was on average 1.0 eV from the measured one and its dE/dP 7 meV per GPa, though a soft crystal's error per GPa can be many times that."}, "notes": ["The remaining notes are on the crystal's structure and ground state.", "r²SCAN+rVV10 puts Cu's and Ag's filled d levels too high, so such a compound's gap is typically 0.6 to 1.1 eV too narrow, and can close."], "caution": "Some of these results are doubtful; see the notes after them.", "structure": {"cell": {"a": 3.902, "b": 15.871, "c": 10.21}, "sites": [["Cs", "4c", 0, 0.2556, 0.25], ["Cu", "4c", 0, 0.534, 0.25], ["Zr", "4a", 0, 0, 0], ["Se", "4c", 0, 0.9418, 0.25], ["Se", "8f", 0, 0.3854, 0.5511]], "relaxed_in": "r²SCAN+rVV10", "starting_structure": "a measured one from the Crystallography Open Database"}, "values": {"gap_slope_with_pressure_meV_per_GPa": -20.9, "gap_slope_with_log_volume_eV": 0.78, "least_direct_gap_slope_with_log_volume_eV": 0.78, "hydrostatic_bulk_modulus_GPa": 37.5}, "ground_state": {"method": "r²SCAN+rVV10", "program": "dft", "energy_above_hull_meV_per_atom": 0, "band_gap_eV": 0.5, "magnetic_order": "none"}, "notes_on_the_results": {"notes": ["With 2% less and more volume (steps of 0.02 in ln V), and the shape and atoms relaxed, the pressure changes by +0.78 and −0.72 GPa, which is a bulk modulus of 37.5 GPa. Each 1% of volume changes a by 0.25%, b by 0.57% and c by 0.18%.", "The r²SCAN+rVV10 gap changes by −16 meV when squeezed and by +15 meV when stretched, so dE/d ln V is 0.78 eV and dE/dP is −20.9 meV per GPa.", "The gap stays direct, so the least direct gap has nearly the same slope.", "A slope of under 1 eV in the volume is within the method's error, so even its sign is unsure."]}, "run_times": {"this_property": ["r²SCAN+rVV10 relaxation in a fixed cell, 6 runs (12 atoms, 120 k-points): from 10 s (1 step) to 20 s (4 steps) on 16 vCPUs (AMD EPYC), summing to 93 s.", "r²SCAN+rVV10 single point with band energies, 3 runs (12 atoms, 80 k-points, bands at 54 k-points): 12 to 14 s each on 16 vCPUs (AMD EPYC), summing to 39 s.", "Together these used 35 vCPU-minutes."]}}